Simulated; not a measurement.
{"formula": "CuGa2AsS2", "space_group": "I-4m2", "property": "spin–orbit splittings at the band edges", "method": {"name": "r²SCAN with spin–orbit coupling", "program": "dft", "known_error": "In our tests on 11 semiconductors with no atom heavier than tellurium, r²SCAN's split-off energies were typically 5% under the measured ones (in Carrier and Wei, arXiv:cond-mat/0403409), while its gaps are usually too narrow, and its spin splittings have had only one test against measurement (Sakano et al., arXiv:1205.3005)."}, "notes": ["The bands, and so the gap, were made self-consistent with spin–orbit coupling, with no atom moved.", "The remaining notes are on the crystal's structure and ground state.", "r²SCAN puts Cu's and Ag's filled d levels too high, so such a compound's gap is typically 0.6 to 1.1 eV too narrow, and can close."], "caution": "Some of these results are doubtful; see the notes after them.", "values": {"r²SCAN_gap_without_the_coupling_eV": 0.4, "r²SCAN_gap_with_the_coupling_eV": 0.4, "valence_top_at": "Γ", "conduction_bottom_at": "Γ", "valence_spin_splitting_meV": 0, "conduction_spin_splitting_meV": 0, "conduction_spin_splitting_coefficient_α_eV_Å": 0.17}, "structure": {"cell": {"a": 3.841, "c": 16.24}, "sites": [["Cu", "2a", 0, 0, 0], ["Ga", "4e", 0, 0, 0.3393], ["As", "2c", 0, 0.5, 0.25], ["S", "4f", 0, 0.5, 0.5782]], "relaxed_in": "r²SCAN", "starting_structure": "a calculated one, made by putting other elements into a structure from the Materials Project or the Crystallography Open Database and relaxing it with the learned potential PET-OMat"}, "ground_state": {"method": "r²SCAN", "program": "dft", "energy_above_hull_meV_per_atom": 39, "magnetic_order": "none"}, "notes_on_the_results": {"notes": ["r²SCAN's gap with the coupling, 0.40 eV, is well under HSE06's with spin–orbit coupling, 1.17, which can make the spin splittings many times too large.", "Without the coupling, the valence edge at Γ has three levels within 155 meV. With it, the second pair of levels there lies 2.4 meV lower than the first, and the third 155 meV lower. The closest fit to one threefold level has a split-off energy of 3.5 meV. That doesn't count as a value, since unrelated levels can fit so small an energy by chance.", "Without the coupling, the conduction edge isn't a threefold level that lies clear of the other bands, so it gets no split-off energy.", "Spins at the valence edge: the band's two branches lie within 1 meV of each other. At Γ the level is fourfold, or nearly, so no one linear coefficient describes it. In the directions that were tried, a step of 0.004 Å⁻¹ parts the two levels nearest the gap as an α of up to 0.12 eV Å would, which doesn't count.", "Spins at the conduction edge: the band's two branches lie within 1 meV of each other. Near Γ they part by 2αk, with a linear coefficient α of 0.17 eV Å across [0 0 1] and next to nothing along it. The spins turn the opposite way to k as k goes round the point, in Dresselhaus's pattern. Their component along any one axis makes up at most 50% of their squared length, with each direction of k weighted by its splitting squared. By the same measure, Rashba's pattern makes up 0%."]}, "run_times": {"this_property": ["r²SCAN+SOC single point with band energies (6 atoms, 147 k-points, with a search for the band edges over many further k-points): 15 s on 16 vCPUs (AMD EPYC)."]}}